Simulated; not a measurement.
{"formula": "AlSb", "space_group": "P6_3mc", "property": "point defect", "of": {"defect": "Te on Sb's site"}, "method": {"name": "HSE06 supercell at one k-point, with the atoms held where r²SCAN+rVV10 left them after a search in PBEsol, and corrected for its size", "program": "VASP 6.6.1, with our DFT code for the band gap and the permittivities, and pydefect 0.10.1 for the correction"}, "notes": ["Charges from +1 to −1 were calculated, in a supercell of 48 atoms whose images lie 11.2 Å apart. There, at one mean-value k-point, away from Γ, VASP relaxed twelve defect structures with PBEsol, and then, with r²SCAN+rVV10, the best at each charge that the defect held. A relaxation stops, often at its first step in the second functional, once it is predicted to gain under 4 meV more in the first or 8 meV in the second, and that gain is counted. One that runs out of steps may have up to 50 meV left. The size correction (after Kumagai and Oba) uses a static permittivity of 11.1 to 11.7 by axis.", "Only the nearest neighbours are listed, so longer bonds may be left out.", "The remaining notes are on the crystal's structure and ground state.", "The gap in r²SCAN+rVV10 is typically 20 to 30% too narrow, by our tests.", "With spin–orbit coupling a gap in r²SCAN+rVV10 is usually too narrow, so it needn't be nearer the real one than the gap without."], "caution": "Some of these results are doubtful; see the notes after them.", "values": {"host_band_gap_eV": 1.64, "stable_charges": [1, -1], "further_charges_may_be_stable": true, "transition_levels": [{"charges": "+1/-1", "above_valence_band_eV": 1.58, "below_conduction_band_eV": 0.06}]}, "structure": {"cell": {"a": 4.339, "c": 7.156}, "sites": [["Al", "2b", "1/3", "2/3", 0], ["Sb", "2b", "1/3", "2/3", 0.3736]], "relaxed_in": "r²SCAN+rVV10", "starting_structure": "a calculated one from the Materials Project"}, "ground_state": {"method": "r²SCAN+rVV10", "program": "our DFT code", "energy_above_hull_meV_per_atom": 7, "magnetic_order": "none"}, "notes_on_the_results": {"notes": ["VASP then ran HSE06 on three of the defect's structures and on the perfect cell, with the atoms held. Those are the states that were stable in r²SCAN or might become so, and the hybrid hasn't tested any other charge. The valence-band top is the perfect cell's highest level, moved by r²SCAN's step from its k-point to the true top, and the gap of 1.6 eV is HSE06's by our DFT code. These values leave out spin–orbit coupling, which narrows the ground state's gap by 0.22 eV.", "As the Fermi level rises through the gap, the defect's charge goes from +1 to −1. (+1/−1) lies 1.58 eV above the valence-band top and 0.06 eV below the conduction-band bottom. It takes more than one electron at once, but there the charge 0 lies 0.04 eV higher by a hydrogen-like estimate, so near that a negative U isn't shown.", "Counting from the valence-band top, the study from r²SCAN+rVV10's energies, in the same gap, has (+1/−1) at 1.50 eV.", "At a charge of +1, it has 4 Al at 2.75 Å, where Sb had 4 Al at 2.67 Å. At a charge of −1, it has 3 Al at 2.68 to 2.71 Å, where Sb had 4 Al at 2.67 Å (of which 1 Al is now 4.46 Å away), and one Al atom has moved 1.9 Å away from the defect's site.", "The level (+1/−1) lies so near the conduction-band bottom that the charge −1 may not be stable.", "The remaining notes are on the crystal's structure and ground state.", "The crystal lies 7 meV per atom above another structure of this formula, a measured one (COD 9008832) in space group F-43m."], "on_the_method": {"known_error": "Twenty donors' levels were 0.13 eV from measured ones on average, but the eight deeper than 0.1 eV were 0.3 off and the worst 1.2."}}, "run_times": {"this_property": ["Our DFT code, r²SCAN single point, 2 runs (4 atoms): 5 s (108 k-points) and 6 s (486 k-points) on 4 vCPUs (AMD EPYC).", "Our DFT code, r²SCAN single point with band energies, 3 runs (4 atoms): from 5 s (108 k-points, bands at 23 k-points) to 9 s (196 k-points, bands at 4 k-points) on 4 vCPUs, summing to 22 s.", "Our DFT code, HSE06 single point with band energies (4 atoms, 144 k-points, bands at 1 k-point): 10 s on 16 vCPUs (AMD EPYC).", "Our DFT code, r²SCAN DFPT Γ-point phonons, permittivity and Born charges with their ground state (4 atoms, 245 k-points, 600-point k-mesh for the density and further k-points of its own for the field's response): 1.9 min on 4 vCPUs (Intel Xeon).", "pydefect, finite-size charge corrections, 13 runs: 2 to 3 s each on 4 vCPUs, summing to 33 s.", "Its runs, timed or not, include those on the perfect crystal, and the semilocal search for the defect's structures."]}}